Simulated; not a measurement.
{"formula": "Fr2PaPo3", "space_group": "C2/m", "property": "magnetic ground state among collinear orders", "method": {"name": "r²SCAN+rVV10", "program": "dft", "known_error": "On compounds of Ce, Yb and the actinides in our tests, it told rightly whether a magnet has a net moment or is an antiferromagnet in 29 of 41, and gave moments to 30 of 43 that have no magnetic order."}, "notes": ["The moments are spins alone, and a site's is that within a sphere whose radius is about 0.4 of its atom's shortest bond.", "The values with spin–orbit coupling rest on a further run, with no atom moved and the spins started along c. All the others leave it out.", "Nearly all the compounds of Fr and Po from which the hull is built are copies of like elements' compounds, so a missing competing phase is likelier than usual.", "Few compounds of Pa have been made, so a missing competing phase is likelier than usual.", "A partly filled 5f shell has several states in r²SCAN, and a calculation can end in one that is up to 0.1 eV per atom above the lowest, with another gap and another ranking of the magnetic orders.", "The moments on protactinium are the spins alone, without the orbital moment, which opposes the spin and is usually as large or larger. The real moments on protactinium, and their order, may be quite different, or they may vanish.", "With moments on an open 5f shell, the gap in r²SCAN+rVV10 was typically one to two thirds of HSE06's in our tests, both without spin–orbit coupling, which may narrow them.", "With spin–orbit coupling a gap in r²SCAN+rVV10 is usually too narrow, so it needn't be nearer the real one than the gap without."], "caution": "Some of these results are doubtful; see the notes after them.", "values": {"magnetic_order": "antiferromagnetic", "kind_of_order_is_decided_in_this_method": false, "net_moment_μB_per_formula_unit": 0.0, "site_moments_μB": {"Pa": [1.12, -1.12]}, "with_spin_orbit": {"sizes_of_spin_moments_μB": {"Pa": 1.05}}, "without_it_on_the_same_k_points": {"sizes_of_spin_moments_μB": {"Pa": 1.12}}, "list_of_orders_from_another_structure_or_filling": [{"order": "the ground state's order (spins opposed in all of the Pa–Pa pairs at 4.91 Å, all at 5.00 Å and all at 9.58 Å)", "energy_meV_per_magnetic_atom": -215}, {"order": "spins opposed in all of the Pa–Pa pairs at 4.91 Å, all at 5.00 Å and none at 9.58 Å", "energy_meV_per_magnetic_atom": -212}, {"order": "spins opposed in half of the Pa–Pa pairs at 4.91 Å, all at 5.00 Å and half at 9.58 Å", "energy_meV_per_magnetic_atom": -211}, {"order": "spins opposed in all of the Pa–Pa pairs at 4.91 Å, none at 5.00 Å and all at 9.58 Å", "energy_meV_per_magnetic_atom": -211}, {"order": "parallel spins", "energy_meV_per_magnetic_atom": 0}]}, "structure": {"cell": {"a": 8.588, "b": 14.783, "c": 9.594, "beta": 107.42}, "sites": [["Fr", "2a", 0, 0, 0], ["Fr", "2d", 0, 0.5, 0.5], ["Fr", "4g", 0, 0.3553, 0], ["Pa", "4h", 0, 0.1689, 0.5], ["Po", "4i", 0.1784, 0, 0.6914], ["Po", "8j", 0.2359, 0.1945, 0.2973]], "relaxed_in": "r²SCAN+rVV10", "starting_structure": "a guess, made by putting other elements into another crystal's structure, with its cell estimated from like compounds, by learned potentials and a fit to DFT's volumes"}, "ground_state": {"method": "r²SCAN+rVV10", "program": "dft", "energy_above_hull_meV_per_atom": 0}, "notes_on_the_results": {"notes": ["By their coarse meshes of k-points, the list's energies can be several meV off.", "The runs in the list of orders had another structure, spin state or filling of the orbitals than the ground state, so their energies don't measure the coupling of its spins.", "Spins are opposed in all of the Pa–Pa pairs at 4.92 Å and in all at 4.99 Å. The spins form alternating (110) layers, 2.4 to 4.7 Å apart.", "This is the lowest state found from 11 collinear starts. The list's distances and energies, per Pa, are from rougher runs with fewer k-points, on the structure relaxed from parallel spins. With the two compared states relaxed and with the full k-points, this state lies 212 meV per Pa below parallel spins. The list leaves out further states, from −211 up. In the list, the state at 0 is a metal.", "Its orders lie further apart than couplings of spins could put them, mostly by their fillings of the 5f orbitals, so the order is in doubt."]}}